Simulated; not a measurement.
{"formula": "C3H10I3NO3Pb", "space_group": "C2", "property": "band gap", "method": {"name": "HSE06, without phonons or spin–orbit coupling, but for the values that name the coupling", "program": "dft", "known_error": "In our tests on 56 compounds of Tl, Pb or Bi, HSE06 without spin–orbit coupling missed the measured gap by 0.5 eV on average, and was usually too wide."}, "notes": ["HSE06's band edges were sought on its k-mesh, at points where the ground state's bands lie at or near their edges, and where its own levels pointed to a narrower gap. So a place that symmetry doesn't fix is usually taken from those bands, and is only rough.", "The change that spin–orbit coupling makes to the gap is from HSE06 made self-consistent with it.", "If this is a halide perovskite, its gap with the coupling is far too narrow: in our tests by 0.5 eV with germanium, and in static cubic cells by 1.1 to 2.1 with tin and 1.5 with lead.", "Coordinates of k are in the reciprocal axes of the conventional cell."], "structure": {"cell": {"a": 22.122, "b": 6.464, "c": 8.934, "beta": 93.22}, "sites": [["N", "4c", 0.1609, -0.0053, 0.0707], ["H", "4c", 0.1063, 0.9527, 0.7261], ["H", "4c", 0.1235, 0.905, 0.086], ["H", "4c", 0.14, 0.1467, 0.6778], ["H", "4c", 0.147, 0.1217, 0.0086], ["H", "4c", 0.1551, 0.134, 0.2813], ["H", "4c", 0.1781, 0.7607, 0.3227], ["H", "4c", 0.1909, 0.9101, 0.0088], ["H", "4c", 0.2017, 0.8848, 0.7072], ["H", "4c", 0.2361, 0.9154, 0.4092], ["H", "4c", 0.2519, 0.2904, 0.7636], ["Pb", "4c", 0.0048, 0.4667, 0.2578], ["C", "4c", 0.1896, 0.0576, 0.2178], ["C", "4c", 0.2147, 0.8686, 0.3018], ["C", "4c", 0.239, 0.212, 0.1889], ["O", "4c", 0.1454, 0.0215, 0.7381], ["O", "4c", 0.2382, 0.7957, 0.6874], ["O", "4c", 0.245, 0.7459, 0.9374], ["I", "4c", 0.0146, 0.9663, 0.2548], ["I", "4c", 0.1014, 0.4905, 1.0033], ["I", "4c", 0.1079, 0.4728, 0.5259]], "relaxed_in": "r²SCAN+rVV10", "starting_structure": "a measured one from the Crystallography Open Database"}, "values": {"band_gap_eV": 2.82, "gap_type": "indirect", "valence_top_at": "near k = (0.08, 0.5, −0.36)", "conduction_bottom_at": "zone-boundary point k = (0.5, 0.5, 0)", "least_direct_gap_eV": 2.88, "least_direct_gap_at": "near k = (0.14, 0.5, −0.3)", "band_gap_with_spin_orbit_eV": 2.26, "least_direct_gap_with_spin_orbit_eV": 2.32}, "ground_state": {"method": "r²SCAN+rVV10", "program": "dft", "energy_above_hull_meV_per_atom": 78, "band_gap_eV": 2.5, "band_gap_with_spin_orbit_eV": 1.95, "magnetic_order": "none"}, "notes_on_the_results": {"notes": ["At their nearest, the two edges' k-points lie 0.29 Å⁻¹ apart."]}, "run_times": {"this_property": ["HSE06 single point with band energies (42 atoms, 16 k-points, bands at 5 k-points): 62 s on 32 vCPUs (AMD EPYC).", "HSE06 single point with band energies (42 atoms, 6 k-points, bands at 5 k-points): 81 s on 16 vCPUs (AMD EPYC).", "HSE06+SOC single point with band energies (42 atoms, 6 k-points, bands at 5 k-points): 8.0 min on 32 vCPUs (AMD EPYC).", "Together these used 5.2 vCPU-hours."]}}